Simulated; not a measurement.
{"formula": "EuBN2", "space_group": "R-3c", "property": "plasma frequency and Fermi velocity", "method": {"name": "r²SCAN", "program": "The DFT code and BoltzTraP2 26.3.1", "known_error": "In our tests on 28 metals, its plasma frequencies missed the measured ones by 13% in the median and were mostly too high, most of all in the magnets Fe and FeSn, at 1.7 and 2.6 times the measured."}, "notes": ["BoltzTraP2 interpolated the bands from 231 irreducible k-points. The sums over the Fermi surface are at 300 K, without spin–orbit coupling. The plasma frequency is Drude's, unscreened. All electrons are taken to have one mean free path λ, which isn't calculated. Correlations that make electrons heavier are left out.", "r²SCAN puts europium's filled 4f states too high, so the real crystal may be a semiconductor, with no Fermi surface.", "These are the figures of the magnetic order that is given, and can change much with that order.", "The remaining notes are on the crystal's structure and ground state.", "r²SCAN can make the volume of a compound of divalent Eu 5% too small. It also binds trivalent Eu too weakly, by about 0.6 eV for each Eu atom beyond its usual error, in our test against measurement.", "r²SCAN can choose the wrong magnetic order in a metal."], "caution": "Some of these results are doubtful; see the notes after them.", "structure": {"cell": {"a": 11.944, "c": 6.933}, "sites": [["Eu", "18e", 0.4499, 0, 0.25], ["B", "18e", 0.1214, 0, 0.25], ["N", "18e", 0.2435, 0, 0.25], ["N", "18e", 0.8762, 0, 0.25]], "relaxed_in": "r²SCAN", "starting_structure": "a measured one from the Crystallography Open Database"}, "values": {"plasma_frequency_eV": 0.57, "rms_fermi_velocity_1e5_m_per_s": 0.78, "resistivity_times_mean_free_path_1e-16_ohm_m2": 124, "lowest_plasma_frequency_eV": 0.48, "highest_plasma_frequency_eV": 0.72, "resistivity_times_mean_free_path_along_best_axis_1e-16_ohm_m2": 77.7, "resistivity_times_mean_free_path_along_worst_axis_1e-16_ohm_m2": 178, "spin_polarisation_of_current_percent": 100}, "ground_state": {"method": "r²SCAN", "program": "dft", "energy_above_hull_meV_per_atom": 0, "magnetic_order": "ferromagnetic"}, "notes_on_the_results": {"notes": ["The plasma frequency is 0.48 eV in the ab plane and 0.72 along c, with a root mean square of 0.57.", "The resistivity times λ is 178 × 10⁻¹⁶ Ω m² in the ab plane and 77.7 along c, with a harmonic mean of 124.", "The mean plasma frequency is 0.57 eV for the majority spin and 0.00 eV for the minority spin, which add in squares. In these sums the two spins have 0.25 and 0.00 states per eV and atom. With one relaxation time, the current's spin polarisation is 100%, in favour of the majority spin.", "In this method it has few carriers, whose number rests on a slight overlap of the bands, so these figures are only rough.", "The remaining notes are on the crystal's structure and ground state.", "Learned potentials relaxed some other structures of this formula and put them higher, and DFT didn't calculate them, so one may still be lower.", "Its Eu has a moment of about 6 μB, which marks it as trivalent, or nearly so. The real trivalent ion has no moment in its ground state, since its orbital moment, which is left out here, cancels its spin. r²SCAN also puts its one empty majority-spin 4f level at or just above the Fermi level, which closes any real gap or makes it far too narrow.", "r²SCAN puts europium's filled 4f states too high, which often closes a gap, and then makes its magnetic order unreliable. In that functional the crystal's electrons nearly fill whole bands, so the real one may well be a semiconductor."]}, "run_times": {"this_property": ["r²SCAN single point with band energies, 7 runs (24 atoms, 7×7×7 k-mesh, spin-polarised): from 36 s (bands at 43 k-points) to 1.9 min (bands at 160 k-points) on 16 vCPUs, summing to 6.8 min.", "BoltzTraP2, band interpolation and Boltzmann transport, 3 runs (24 atoms): from 6 s (20 bands, 43 irreducible k-points) to 7 s (19 bands, 231 irreducible k-points) on 4 vCPUs (Intel Xeon), summing to 19 s.", "Together these used 1.8 vCPU-hours."]}}